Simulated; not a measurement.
{"material": "Cu₃Sn with Ni on 15 of 30 Cu sites and Al on 2 of 10 Sn sites", "family": "alloyed compounds of solder joints and wire bonds", "design": {"compound": "Cu3Sn", "pad_additive": "Ni", "pad_percent": 50, "solder_additive": "Al", "solder_percent": 20}, "formula": "Cu15Ni15Sn8Al2", "started_from": "a measured structure of the plain compound (Müller and Lidin, Acta Crystallographica B, 2014; Crystallography Open Database 2310774)", "space_group_of_that_start": "Cmcm", "method": "r²SCAN, at 0 K, with the cell and atoms relaxed and without spin–orbit coupling", "check_against_measurements": {"summary": "For plain compounds the change of volume passed its check against diffraction, where differences between two missed by 1.6 percentage points (root mean square, 106 crystals), or 2.1 for those of Fe and Co (19). So did an additive's effect on it in alloys without Fe or Co, missing by 0.8 in 10 series. The heat was compared with calorimetry on 52 crystals, and on 11 additions, whose effects it missed by 3.7 kJ for each mole of atoms, against a bar of 2.5, and the energy above rivals is unchecked.", "properties": {"change of volume": {"bar": "missed, with an error in an additive's effect of 1.01 percentage points in alloys with Fe or Co, the only ones that missed, against a bar of 1 and 1.7 for predicting no change", "least_change_taken_as_resolved": "2.2 percentage points"}, "heat of reaction": {"bar": "missed, with an error in a change of 11 kJ for each mole of atoms, against a bar of 8 and 27 for predicting no change", "least_change_taken_as_resolved": "11.1 kJ/mol of atoms"}}}, "warnings": "The compound is in the lowest of the ordered structures that were tried, which isn't always the one that is known, and it may form only when hot or under pressure. Most measured compounds of Cu, Ni, Fe and Co give out more heat than is calculated, so a positive heat needn't mean that one doesn't form. The rivals are the elements and a list of binary compounds, calculated in the same way, with no solid solutions or ternary compounds. Phonons aren't tested.", "volume_change_on_forming_from_the_solid_elements_percent": -11.8, "heat_of_formation_kJ_per_mole_of_atoms": -13.33, "energy_above_its_rivals_kJ_per_mole_of_atoms": 6.52, "rivals_lowest_mixture_by_shares_of_the_atoms": {"Cu": 0.375, "Ni3Sn2": 0.5, "Ni5Al3": 0.1, "NiAl": 0.025}, "largest_move_of_an_atom_on_relaxing_angstrom": 0.27, "largest_strain_of_the_cells_shape_percent": 3.0, "passes_the_test_of_stability": true, "test_of_stability": "On relaxing, no atom moves by over 0.6 Å and the cell's shape strains by at most 12%. The crystal also lies at most 5 kJ for each mole of atoms above its rivals, or, if the compound without additives already lies above its own rivals, at most 5 kJ more than that.", "volume_cubic_angstrom_per_atom": 12.826, "density_g_per_cm3": 9.183, "structure_before_relaxing": {"cell_angstrom": [[5.3219, 0.0, 0.0], [0.0, 4.1775, 0.0], [-2.6609, 0.0, 23.0374]], "symbols": ["Cu", "Cu", "Cu", "Cu", "Cu", "Cu", "Cu", "Cu", "Cu", "Cu", "Cu", "Cu", "Ni", "Ni", "Cu", "Ni", "Ni", "Ni", "Ni", "Ni", "Ni", "Cu", "Ni", "Ni", "Ni", "Ni", "Ni", "Ni", "Cu", "Ni", "Sn", "Sn", "Al", "Sn", "Sn", "Sn", "Sn", "Al", "Sn", "Sn"], "fractional_positions": [[0.9691, 0.5, 0.9382], [0.0309, 0.0, 0.0618], [0.8696, 0.5, 0.7392], [0.1304, 0.0, 0.2608], [0.7692, 0.5, 0.5384], [0.2308, 0.0, 0.4616], [0.6692, 0.5, 0.3384], [0.3308, 0.0, 0.6616], [0.5686, 0.5, 0.1372], [0.4314, 0.0, 0.8628], [0.7775, 0.5, 0.032], [0.2225, 0.0, 0.968], [0.7455, 0.0, 0.968], [0.2545, 0.5, 0.032], [0.1693, 0.5, 0.8318], [0.8307, 0.0, 0.1682], [0.3375, 0.0, 0.1682], [0.6625, 0.5, 0.8318], [0.0683, 0.5, 0.6314], [0.9317, 0.0, 0.3686], [0.4369, 0.0, 0.3686], [0.5631, 0.5, 0.6314], [0.968, 0.5, 0.432], [0.032, 0.0, 0.568], [0.536, 0.0, 0.568], [0.464, 0.5, 0.432], [0.8673, 0.5, 0.2324], [0.1327, 0.0, 0.7676], [0.6349, 0.0, 0.7676], [0.3651, 0.5, 0.2324], [0.4662, 0.5, 0.9324], [0.5338, 0.0, 0.0676], [0.3662, 0.5, 0.7324], [0.6338, 0.0, 0.2676], [0.2661, 0.5, 0.5322], [0.7339, 0.0, 0.4678], [0.1663, 0.5, 0.3326], [0.8337, 0.0, 0.6674], [0.0668, 0.5, 0.1336], [0.9332, 0.0, 0.8664]]}, "structure_after_relaxing": {"cell_angstrom": [[5.3962, 0.0, 0.014], [0.0, 4.2523, 0.0], [-2.6387, 0.0, 22.351]], "symbols": ["Cu", "Cu", "Cu", "Cu", "Cu", "Cu", "Cu", "Cu", "Cu", "Cu", "Cu", "Cu", "Ni", "Ni", "Cu", "Ni", "Ni", "Ni", "Ni", "Ni", "Ni", "Cu", "Ni", "Ni", "Ni", "Ni", "Ni", "Ni", "Cu", "Ni", "Sn", "Sn", "Al", "Sn", "Sn", "Sn", "Sn", "Al", "Sn", "Sn"], "fractional_positions": [[0.97195, 0.5, 0.93545], [0.03086, 0.0, 0.06134], [0.85653, 0.5, 0.73399], [0.13623, 0.0, 0.26186], [0.77169, 0.5, 0.54503], [0.2315, 0.0, 0.46134], [0.67506, 0.5, 0.34409], [0.32978, 0.0, 0.66129], [0.57941, 0.5, 0.14283], [0.41328, 0.0, 0.85367], [0.7927, 0.5, 0.03181], [0.20977, 0.0, 0.96487], [0.72894, 0.0, 0.96235], [0.27187, 0.5, 0.03431], [0.15896, 0.5, 0.82666], [0.84046, 0.0, 0.16593], [0.33961, 0.0, 0.16651], [0.64865, 0.5, 0.82758], [0.06661, 0.5, 0.64119], [0.93445, 0.0, 0.36616], [0.4379, 0.0, 0.36619], [0.57257, 0.5, 0.63971], [0.971, 0.5, 0.43924], [0.0297, 0.0, 0.56782], [0.53755, 0.0, 0.56813], [0.4704, 0.5, 0.44009], [0.87627, 0.5, 0.23915], [0.1225, 0.0, 0.75561], [0.6152, 0.0, 0.75603], [0.37555, 0.5, 0.23965], [0.46849, 0.5, 0.93099], [0.53569, 0.0, 0.06626], [0.35448, 0.5, 0.73351], [0.63819, 0.0, 0.26503], [0.26547, 0.5, 0.5401], [0.73373, 0.0, 0.46592], [0.17394, 0.5, 0.34042], [0.84007, 0.0, 0.66053], [0.08034, 0.5, 0.13998], [0.91266, 0.0, 0.85738]]}, "additives_sites": "One ordered arrangement, the lowest that the learned potential PET-MAD found on relaxing candidates. It also gave the starting volume.", "run_times": ["search of arrangements with the learned potential PET-MAD (40 atoms): 645 s on 16 vCPUs (Intel Xeon).", "r²SCAN relaxation of the cell (40 atoms): 5,402 s on 16 vCPUs (AMD EPYC).", "r²SCAN relaxation of the cell (40 atoms): 1,742 s on 60 vCPUs (Intel Xeon).", "r²SCAN bands in the DFT code (40 atoms): 231 s on 60 vCPUs (Intel Xeon)."]}